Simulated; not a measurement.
{"formula": "Fr2Au2S3", "space_group": "C2/c", "property": "Mössbauer parameters", "of": {"nucleus": "197Au"}, "method": {"name": "r²SCAN+rVV10", "program": "dft", "known_error": "Those of linear gold(I) were 11 to 38% too small, and those of square-planar gold(III) up to 1.9 mm/s off, most of all where the measured one is near zero."}, "notes": ["Spin–orbit coupling is left out, which can move the gradients at and beside Au. In our tests it moved some heavy elements' by next to nothing, and Bi's in Bi₂Se₃ by over half.", "The line was fitted to shifts from −1.47 to +2.45 mm/s, so one outside that range may be further off.", "The remaining notes are on the crystal's structure and ground state.", "Nearly all the compounds of Fr from which the hull is built are copies of like elements' compounds, so a missing competing phase is likelier than usual.", "The gap in r²SCAN+rVV10 is typically 20 to 30% too narrow, by our tests."], "values": {"sites": {"Au": {"isomer_shift_mm_per_s": null, "quadrupole_splitting_mm_per_s": -6.13, "Vzz_1e21_V_per_m2": -57.7, "asymmetry": 0.1, "Vzz_axis": "towards a neighbouring S"}}}, "structure": {"cell": {"a": 9.569, "b": 12.974, "c": 7.114, "beta": 90.27}, "sites": [["Fr", "8f", 0.2311, 0.1001, 0.134], ["Au", "8f", 0.0611, 0.2944, 0.4597], ["S", "4e", 0, 0.4218, 0.25], ["S", "8f", 0.0954, 0.1624, 0.6722]], "relaxed_in": "r²SCAN+rVV10", "starting_structure": "a guess, made by putting other elements into another crystal's structure, with its cell estimated from like compounds, by learned potentials and a fit to DFT's volumes"}, "ground_state": {"method": "r²SCAN+rVV10", "program": "dft", "energy_above_hull_meV_per_atom": 0, "magnetic_order": "none"}, "notes_on_the_results": {"notes": ["The parameters are for atoms at rest. Velocities are for the γ ray of 77.3 keV. The splitting has the sign of eQVzz, for the ground level's tabulated quadrupole moment Q of +547 mb (Stone, IAEA, INDC(NDS)-0833, 2021).", "At Au the isomer shift comes out as +3.78 mm/s.", "By Löwdin's projections in the DFT code, Au's d orbitals hold 9.67 electrons, and dxy + dx²−y² − (dxz + dyz)/2 − dz² is +0.27, with z along the axis of Vzz. These counts move charge from anions to cations, so they compare only between sites with like neighbours, and to about 0.03 electron. A positive imbalance makes Vzz more positive, but uneven p orbitals, which aren't counted, often outweigh it.", "The isomer shift is against a source in Pt, from the density at the nucleus by a straight line that is fitted to the measured shifts of 12 sites. It misses those by nearly a fifth of their range, so the shift isn't given as a value."]}, "run_times": {"this_property": ["r²SCAN+rVV10 single point with electric field gradients (14 atoms, 90 k-points): 44 s on 4 vCPUs (Intel Xeon).", "r²SCAN+rVV10 single point (14 atoms, 90 k-points): 34 s on 16 vCPUs (Intel Xeon).", "Together these used 12 vCPU-minutes."]}}